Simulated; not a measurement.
{"series": "Exchange of hydroxide, oxide or water for HF, to give B(III) with n × fluoride, at a net charge of −1", "what_changes": "the number of ligands, n", "about": "These values are gathered from the members' own records, and the series may have further members that aren't given here. A pair of members is compared in the methods that have both. The methods disagree on it if two put it in opposite orders, each by more than any stated margin, and it's otherwise too close to tell if one is within that margin. Signs are counted likewise. A percentage is null where the mean size is within the margin. Agreement between methods doesn't show that they're right.", "quantities": [{"quantity": "log₁₀ K of exchange, with 12 outer waters", "methods_and_checks": ["Single points in def2-TZVPD and SMD water, with any CCSD(T) in a local approximation (DLPNO) and near its basis limit, on B3LYP-D4's structures and vibrations of the lowest forms that a learned potential proposed, at 25 °C. Any CCSD(T) has ωB97M-V's outer waters. All methods share their arrangements, which scatter by about 6 kJ/mol a solute, so small differences between members may be chance. We found too few measured constants of this sort to check it. As a rough guide, this is the check of our binding constants. Against 553 binding constants that were measured, or follow from measured constants, ωB97M-V's values with 12 outer waters were 2.5 powers of ten off on average (50% of their mean size), with a mean error of +1.8."], "members": [{"member": "n = 1", "note": "[B(OH)₄]⁻ + HF ⇌ [BF(OH)₃]⁻ + H₂O.", "ωB97M-V": 5.6, "PBE0-D3(BJ)": 4.8, "r²SCAN-D4": 4.5, "CCSD(T)": 5.3}, {"member": "n = 2", "note": "[BF(OH)₃]⁻ + HF ⇌ [BF₂(OH)₂]⁻ + H₂O.", "ωB97M-V": 4.7, "PBE0-D3(BJ)": 4.6, "r²SCAN-D4": 3.4, "CCSD(T)": 4.7}, {"member": "n = 3", "note": "[BF₂(OH)₂]⁻ + HF ⇌ [BF₃(OH)]⁻ + H₂O.", "ωB97M-V": 4.3, "PBE0-D3(BJ)": 3.2, "r²SCAN-D4": 2.5, "CCSD(T)": 4.2}, {"member": "n = 4", "note": "[BF₃(OH)]⁻ + HF ⇌ [BF₄]⁻ + H₂O.", "ωB97M-V": 3.1, "PBE0-D3(BJ)": 2.9, "r²SCAN-D4": 1.8, "CCSD(T)": 3.3}], "agreement": {"margin": 0.5, "all methods": {"on_each_member's_sign": {"agree": 4, "disagree": 0}, "on_each_pair's_order": {"agree": 3, "disagree": 0, "too_close_to_tell": 3}}, "PBE0-D3(BJ) against ωB97M-V": {"on_each_member's_sign": {"agree": 4, "disagree": 0}, "on_each_pair's_order": {"agree": 3, "disagree": 0, "too_close_to_tell": 3}, "mean_difference": -0.55, "mean_absolute_difference_as_percent_of_the_mean_size": 12.4, "mean_absolute_difference_in_changes_between_members_as_percent_of_their_mean_size": 45.6}, "r²SCAN-D4 against ωB97M-V": {"on_each_member's_sign": {"agree": 4, "disagree": 0}, "on_each_pair's_order": {"agree": 5, "disagree": 0, "too_close_to_tell": 1}, "mean_difference": -1.38, "mean_absolute_difference_as_percent_of_the_mean_size": 31.1, "mean_absolute_difference_in_changes_between_members_as_percent_of_their_mean_size": 26.6}, "CCSD(T) against ωB97M-V": {"on_each_member's_sign": {"agree": 4, "disagree": 0}, "on_each_pair's_order": {"agree": 5, "disagree": 0, "too_close_to_tell": 1}, "mean_difference": -0.05, "mean_absolute_difference_as_percent_of_the_mean_size": 3.4, "mean_absolute_difference_in_changes_between_members_as_percent_of_their_mean_size": 20.3}}}, {"quantity": "log₁₀ K of exchange, with no outer waters", "methods_and_checks": ["Single points in def2-TZVPD and SMD water, with any CCSD(T) in a local approximation (DLPNO) and near its basis limit, on B3LYP-D4's structures and vibrations of the lowest forms that a learned potential proposed, at 25 °C. Each species' form was chosen by ωB97M-V, allowing for outer waters, and so needn't be its lowest without them, or in another method. We found too few measured constants of this sort to check it. As a rough guide, this is the check of our binding constants. Against 553 binding constants that were measured, or follow from measured constants, ωB97M-V's values with no outer waters were 9.3 powers of ten off on average (185% of their mean size), with a mean error of +9.3."], "members": [{"member": "n = 1", "note": "[B(OH)₄]⁻ + HF ⇌ [BF(OH)₃]⁻ + H₂O.", "ωB97M-V": 10.3, "PBE0-D3(BJ)": 10.1, "r²SCAN-D4": 10.6, "LC-ωPBE-D3(BJ)": 10.3, "CCSD(T)": 10.0}, {"member": "n = 2", "note": "[BF(OH)₃]⁻ + HF ⇌ [BF₂(OH)₂]⁻ + H₂O.", "ωB97M-V": 9.1, "PBE0-D3(BJ)": 9.0, "r²SCAN-D4": 9.5, "LC-ωPBE-D3(BJ)": 9.1, "CCSD(T)": 9.1}, {"member": "n = 3", "note": "[BF₂(OH)₂]⁻ + HF ⇌ [BF₃(OH)]⁻ + H₂O.", "ωB97M-V": 8.7, "PBE0-D3(BJ)": 8.6, "r²SCAN-D4": 9.1, "LC-ωPBE-D3(BJ)": 8.6, "CCSD(T)": 8.6}, {"member": "n = 4", "note": "[BF₃(OH)]⁻ + HF ⇌ [BF₄]⁻ + H₂O.", "ωB97M-V": 7.7, "PBE0-D3(BJ)": 7.7, "r²SCAN-D4": 8.2, "LC-ωPBE-D3(BJ)": 7.7, "CCSD(T)": 7.9}], "agreement": {"margin": 0.5, "all methods": {"on_each_member's_sign": {"agree": 4, "disagree": 0}, "on_each_pair's_order": {"agree": 5, "disagree": 0, "too_close_to_tell": 1}}, "PBE0-D3(BJ) against ωB97M-V": {"on_each_member's_sign": {"agree": 4, "disagree": 0}, "on_each_pair's_order": {"agree": 5, "disagree": 0, "too_close_to_tell": 1}, "mean_difference": -0.1, "mean_absolute_difference_as_percent_of_the_mean_size": 1.1, "mean_absolute_difference_in_changes_between_members_as_percent_of_their_mean_size": 7.3}, "r²SCAN-D4 against ωB97M-V": {"on_each_member's_sign": {"agree": 4, "disagree": 0}, "on_each_pair's_order": {"agree": 5, "disagree": 0, "too_close_to_tell": 1}, "mean_difference": 0.4, "mean_absolute_difference_as_percent_of_the_mean_size": 4.5, "mean_absolute_difference_in_changes_between_members_as_percent_of_their_mean_size": 7.3}, "LC-ωPBE-D3(BJ) against ωB97M-V": {"on_each_member's_sign": {"agree": 4, "disagree": 0}, "on_each_pair's_order": {"agree": 5, "disagree": 0, "too_close_to_tell": 1}, "mean_difference": -0.025, "mean_absolute_difference_as_percent_of_the_mean_size": 0.3, "mean_absolute_difference_in_changes_between_members_as_percent_of_their_mean_size": 3.7}, "CCSD(T) against ωB97M-V": {"on_each_member's_sign": {"agree": 4, "disagree": 0}, "on_each_pair's_order": {"agree": 5, "disagree": 0, "too_close_to_tell": 1}, "mean_difference": -0.05, "mean_absolute_difference_as_percent_of_the_mean_size": 1.7, "mean_absolute_difference_in_changes_between_members_as_percent_of_their_mean_size": 19.5}}}, {"quantity": "the product's shortest bond from the centre to that ligand, in Å", "methods_and_checks": ["B3LYP-D4 in C-PCM water, with no outer waters. Each species' form was chosen by ωB97M-V, allowing for outer waters, and so needn't be its lowest without them, or in another method."], "members": [{"member": "n = 1", "note": "In [BF(OH)₃]⁻.", "B3LYP-D4": 1.479}, {"member": "n = 2", "note": "In [BF₂(OH)₂]⁻.", "B3LYP-D4": 1.442}, {"member": "n = 3", "note": "In [BF₃(OH)]⁻.", "B3LYP-D4": 1.42}, {"member": "n = 4", "note": "In [BF₄]⁻.", "B3LYP-D4": 1.411}]}]}